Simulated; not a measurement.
{"formula": "CsTa3O6(SeO3)2", "space_group": "P-3m1", "property": "spin–orbit splittings at the band edges", "method": {"name": "r²SCAN with spin–orbit coupling", "program": "dft", "known_error": "In our tests on 11 semiconductors with no atom heavier than tellurium, r²SCAN's split-off energies were typically 5% under the measured ones (in Carrier and Wei, arXiv:cond-mat/0403409), while its gaps are usually too narrow, and its spin splittings have had only one test against measurement (Sakano et al., arXiv:1205.3005)."}, "notes": ["The bands, and so the gap, were made self-consistent with spin–orbit coupling, with no atom moved.", "The crystal has an inversion, which with time reversal keeps every level twofold, so no band's spins are split.", "The remaining notes are on the crystal's structure and ground state.", "In a wide-gap oxide of Ti, V, Nb, Ta, Mo or W, the gap in r²SCAN is typically 0 to 15% below the measured edge of absorption, by our tests."], "values": {"r²SCAN_gap_without_the_coupling_eV": 3.16, "r²SCAN_gap_with_the_coupling_eV": 3.08, "valence_top_at": "Γ", "conduction_bottom_at": "Γ", "valence_spin_splitting_meV": 0, "valence_spin_splitting_coefficient_α_eV_Å": 0, "conduction_split_off_energy_eV": 0.42, "conduction_spin_splitting_meV": 0, "conduction_spin_splitting_coefficient_α_eV_Å": 0}, "structure": {"cell": {"a": 5.549, "c": 10.662}, "sites": [["Cs", "1a", 0, 0, 0], ["Ta", "1b", 0, 0, 0.5], ["Ta", "2d", "1/3", "2/3", 0.3016], ["Se", "2d", "1/3", "2/3", 0.7501], ["O", "6i", 0.1658, 0.8342, 0.3918], ["O", "6i", 0.4925, 0.5075, 0.8233]], "relaxed_in": "r²SCAN", "starting_structure": "a measured one from the Crystallography Open Database"}, "ground_state": {"method": "r²SCAN", "program": "dft", "energy_above_hull_meV_per_atom": 0, "magnetic_order": "none"}, "notes_on_the_results": {"notes": ["Without the coupling, the conduction edge at Γ has three levels within 206 meV. With it, the second pair of levels there lies 156 meV higher than the first, and the third 528 meV higher. That fits one threefold level which the crystal field has split, with a split-off energy of 422 meV, though the levels' orbitals weren't examined.", "Without the coupling, the valence edge isn't a threefold level that lies clear of the other bands, so it gets no split-off energy."]}, "run_times": {"this_property": ["r²SCAN+SOC single point with band energies (18 atoms, 48 k-points, with a search for the band edges over many further k-points): 16 s on 16 vCPUs (AMD EPYC)."]}}